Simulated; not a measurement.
{"formula": "Pd4CuAl", "space_group": "Cmmm", "property": "relaxed structure and formation energy", "method": {"name": "r²SCAN", "program": "dft", "known_error": "On alloys and other crystals with few anions or none in our tests, it missed measured formation enthalpies by 0.05 eV per atom and volumes by 1.5% on average. Its competing phases and elements may have used any of our builds. Put on one zero, their energies agreed within 0.13 meV per atom in nine of ten, but about one magnetic run in fifty ended in another state."}, "notes": ["A learned potential took the relaxation's first steps, and DFT finished it. No distortion of lower symmetry was looked for, except any that an order of spins or orbitals brings, so the crystal may be unstable against one.", "The hull is built from a list of measured and predicted phases of these elements, in the same method. Most of those were relaxed by a learned potential and then loosely by DFT, which in a few left the potential's cell as it was.", "In our tests the cohesive energies of 22 transition metals missed by 0.4 eV per atom on average, and a compound carries its elements' errors in proportion.", "The states at the Fermi level are averaged over about 0.1 eV.", "A label such as Pd1 counts that element's sites, in the structure's order.", "The formation energy is relative to fcc Pd (ferromagnetic in r²SCAN, unlike the real metal; the moments lower that metal by about 10 meV per Pd atom), fcc Cu and fcc Al."], "caution": "Some of these results are doubtful; see the notes after them.", "values": {"formation_energy_eV_per_atom": -0.502, "energy_above_hull_meV_per_atom": 0, "cohesive_energy_eV_per_atom": 4.48, "band_gap_eV": 0.0, "states_at_fermi_level_per_eV_per_atom": 0.32, "unenhanced_sommerfeld_coefficient_mJ_per_K2_per_mol_of_atoms": 0.76, "density_g_per_cm3": 10.2, "volume_Å3_per_atom": 14.01, "magnetic_order": "none", "dimensions_of_bonding": 3, "is_polar": false, "nearest_neighbours_Å": {"Pd–Cu": 2.56, "Pd–Al": 2.57}, "neighbours": {"Pd1": "2 Al at 2.57 Å, 2 Cu at 2.57 Å and 8 Pd (2 at 2.82, 2 at 2.83 and 4 at 2.86 Å)", "Pd2": "2 Cu at 2.56 Å, 2 Al at 2.57 Å and 8 Pd (2 at 2.82, 2 at 2.83 and 4 at 2.86 Å)", "Cu": "8 Pd (4 at 2.56 and 4 at 2.57 Å) and 4 Al at 2.86 Å [distorted cuboctahedron]", "Al": "8 Pd at 2.57 Å and 4 Cu at 2.86 Å [distorted cuboctahedron]"}, "lowest_mixture_of_other_formulas": [{"formula": "Pd6Cu2Al", "space_group": "Fmmm", "share_of_atoms": 0.5, "formation_energy_eV_per_atom": -0.371, "structure_is_from": "Alexandria"}, {"formula": "Pd6CuAl2", "space_group": "Fmmm", "share_of_atoms": 0.5, "formation_energy_eV_per_atom": -0.614, "structure_is_from": "Alexandria"}], "energy_above_that_mixture_meV_per_atom": -10}, "structure": {"cell": {"a": 4.051, "b": 10.289, "c": 4.034}, "sites": [["Pd", "4i", 0, 0.3459, 0], ["Pd", "4j", 0, 0.154, 0.5], ["Cu", "2a", 0, 0, 0], ["Al", "2c", 0.5, 0, 0.5]], "relaxed_in": "r²SCAN", "before_relaxation": {"source": "a guess, made by putting other elements into another crystal's structure, and relaxing or resizing it with learned potentials", "space_group": "Cmmm", "cell": {"a": 4.03, "b": 10.398, "c": 4.032}, "sites": [["Pd", "4i", 0, 0.3459, 0], ["Pd", "4j", 0, 0.1536, 0.5], ["Cu", "2a", 0, 0, 0], ["Al", "2c", 0.5, 0, 0.5]]}}, "notes_on_the_results": {"notes": ["Learned potentials relaxed some other structures of this formula and put them higher, and DFT didn't calculate them, so one may still be lower. The nearest is in space group C2/m, and is estimated to lie about 10 meV per atom higher.", "The relaxed crystal is itself among the listed phases, one built by analogy with a form of Pd₄CuGa.", "No lower state came from starting with parallel spins."]}, "run_times": {"relaxation_and_ground_state": ["The learned potential PET-MAD, first guess at the structure, which DFT may not use (6 atoms): 10 s on 4 vCPUs (AMD EPYC).", "r²SCAN single point, 5 runs (6 atoms): from 6 s (120 k-points, spin-polarised) to 15 s (1,008 k-points) on 4 vCPUs (AMD EPYC), summing to 56 s.", "r²SCAN relaxation (6 atoms, 480 k-points, 7 steps): 19 s on 4 vCPUs (AMD EPYC).", "r²SCAN single point with band energies (6 atoms, 512 k-points, bands at 418 k-points): 9 s on 16 vCPUs (AMD EPYC).", "Together these used 8.1 vCPU-minutes."]}}